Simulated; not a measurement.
{"formula": "BiSc(BO3)2", "space_group": "R-3", "property": "point defect", "of": {"defect": "O vacancy"}, "method": {"name": "r²SCAN supercell at one k-point, searched from several starting structures in PBEsol, corrected for its size, and set against HSE06's band edges", "program": "VASP 6.6.1, with our DFT code for the band edges and the permittivity, and pydefect 0.10.1 for the correction", "known_error": "Seven anion vacancies' levels were 0.6 eV from measured ones on average; formation energies were 0.5 eV off for Schottky and Frenkel pairs, nearly all in halides, and a like calculation of neutral oxygen vacancies was 0.8 eV off."}, "notes": ["Charges from +2 to −4 were calculated, in a supercell of 80 atoms whose images lie 9.9 Å apart. There, at one mean-value k-point, away from Γ, VASP relaxed 15 defect structures with PBEsol, and then, with r²SCAN, the best at each charge that the defect held. A relaxation stops, often at its first step in the second functional, once it is predicted to gain under 4 meV more in the first or 8 meV in the second, and that gain is counted. One that runs out of steps may have up to 50 meV left. The size correction (after Kumagai and Oba) uses a static permittivity of 19 to 22 by axis.", "Only the nearest neighbours are listed, so longer bonds may be left out. In such a compound of Bi, HSE06's gap may be too wide as well as too narrow, and the levels' depths err with it. The edges' error also passes into the formation energies of charged states, and of those with a shallow or localised carrier.", "The remaining notes are on the crystal's structure and ground state.", "With spin–orbit coupling a gap in r²SCAN is usually too narrow, so it needn't be nearer the real one than the gap without."], "caution": "Some of these results are doubtful; see the notes after them.", "values": {"host_band_gap_eV": 5.13, "stable_charges": [2, 0], "further_charges_may_be_stable": true, "transition_levels": [{"charges": "+2/0", "above_valence_band_eV": 3.23, "below_conduction_band_eV": 1.9}], "formation_energy_with_fermi_level_at_valence_band_top_eV": {"+2": -2.73, "+1": 0.77, "0": 3.72}, "formation_energy_with_fermi_level_in_mid_gap_eV": 2.4, "growth_for_these_energies": {"favours_the_defect": "most", "chemical_potentials_from_elements_at_0_K_eV": {"O": -2.27}, "in_equilibrium_with": ["elemental Bi", "solid Bi₃B₅O₁₂ from the Materials Project", "solid ScBO₃ from the Materials Project"]}, "opposite_growth": {"chemical_potentials_from_elements_at_0_K_eV": {"O": -1.1}, "in_equilibrium_with": ["O₂ gas at 1000 K and 1 bar"], "adds_to_formation_energy_eV": 1.17}, "capture_of_a_carrier": {"charge_before": 0, "captures": "hole", "zero_phonon_line_eV": 2.96, "relaxation_energy_eV": 1.67, "mean_phonon_energy_meV": 58, "huang_rhys_factor": null, "classical_barrier_to_nonradiative_capture_eV": 0.25, "emission_peak_if_radiative_eV": 1.29, "emission_width_at_300_K_eV": 0.82}}, "structure": {"cell": {"a": 4.949, "c": 16.133}, "sites": [["Bi", "3a", 0, 0, 0], ["Sc", "3b", 0, 0, 0.5], ["B", "6c", 0, 0, 0.2438], ["O", "18f", 0.0341, 0.2937, 0.2448]], "relaxed_in": "r²SCAN", "starting_structure": "a calculated one, made by putting other elements into a structure from the Materials Project or the Crystallography Open Database and relaxing it with the learned potential PET-OMat"}, "ground_state": {"method": "r²SCAN", "program": "our DFT code", "energy_above_hull_meV_per_atom": 0, "magnetic_order": "none"}, "notes_on_the_results": {"notes": ["Aligned by the mean electrostatic potential, HSE06's valence-band top lies 0.59 eV below r²SCAN's, and its conduction-band bottom 0.35 eV above r²SCAN's, whose gap is 4.18 eV with the supercell's settings. These values leave out spin–orbit coupling, which narrows the ground state's gap by 0.79 eV. Unless it is said below, a deep level stays put while those edges move, so its depth changes by that edge's shift.", "The level (+2/0) takes more than one electron at once (negative U), and there the charge +1 lies 0.27 eV higher.", "At a charge of +2, one B atom nearby moves 1.1 Å away from the site, and then has 3 O at 1.34 to 1.47 Å. At a charge of 0, its nearest B (at first 1.38 Å away) moves about 0.1 Å inwards. At a charge of −2, its nearest B (at first 1.38 Å away) moves about 0.05 Å outwards. At a charge of −4, one Bi atom nearby moves 1.3 Å towards the site, and then has 1 B at 2.27 Å, 1 Sc at 2.95 Å and 1 Bi at 3.03 Å, while one other Bi atom moves 0.8 Å towards the site.", "At a charge of 0 the defect can capture a hole from the valence-band top, which frees 2.96 eV. The atoms then move, by 8.1 amu^½ Å in mass-weighted distance, and give 1.67 eV to phonons, so the emission peaks at 1.29 eV. Of that relaxation, 0.40 eV is the correction for the cell's size, mostly for the ions' polarisation beyond it. The motion and its forces are only those within the cell. By the forces that set off that motion, the phonons' mean energy is 58 meV, and so the Huang–Rhys factor is 29. That makes the band 0.74 eV wide at half its height in the cold, and 0.82 eV at 300 K. The two states' parabolas cross 0.25 eV up, which is the classical barrier to capture without light. Any error in HSE06's gap passes into these energies. This capture is at the level (+1/0), 2.96 eV above the valence-band top and 2.17 eV below the conduction-band bottom. That isn't among the levels above, since the state at a charge of +1 misses being stable by 0.27 eV where it comes nearest. In that state, with one unpaired electron and 69% of the atoms' spin on one Bi, one B atom nearby moves 1.2 Å away from the site, and then has 3 O at 1.34 to 1.47 Å. Stiff modes rule the phonons' mean energy, and far softer ones the atoms' motion, so that Huang–Rhys factor can't be trusted. The hole is taken from its band's edge, though by this method it first traps itself in this crystal, by 0.49 eV, which would lower the zero-phonon line by as much. In our tests in GaN, this method's emission peaks were 0.15 to 0.9 eV too low.", "At a charge of −4 the defect has more electrons than its kind usually holds. The extra electrons may be trapped on the host's atoms beside it, and no run shows whether they would be lower if trapped far away.", "At a charge of −2, but for the move of the conduction-band bottom to HSE06's, electrons are bound hardly more deeply than in the perfect crystal, if at all, and may lie on the host. So that charge isn't counted. At a charge of −4, but for the move of the conduction-band bottom to HSE06's, electrons are bound hardly more deeply than in the perfect crystal, if at all, and may lie on the host. So that charge isn't counted. Whether a charge more negative than 0 is stable isn't known, since that turns on an energy that this method can't give.", "These numbers aren't settled, and are only for information. With the Fermi level at the valence-band top, the formation energy came out at 7.83 eV at a charge of −1, 11.77 eV at −2, 16.17 eV at −3 and 20.04 eV at −4. Counted from the valence-band top, the runs put the level (0/−2) at 4.02 eV and the level (−2/−4) at 4.13 eV.", "O₂ is taken as no richer than at 1000 K and 1 bar, and all else is at 0 K. With the Fermi level less than 1.37 eV above the valence-band top its energy is below zero, so it would form until it had pushed the Fermi level back.", "The remaining notes are on the crystal's structure and ground state.", "Without spin–orbit coupling, a wide gap in r²SCAN of an oxide of Bi is typically within about 10% of the measured edge of absorption."]}, "run_times": {"this_property": ["Our DFT code, r²SCAN single point (10 atoms, 98 k-points): 6 s on 4 vCPUs (AMD EPYC).", "Our DFT code, HSE06 single point with band energies (10 atoms, 4×4×4 k-mesh, bands at 2 k-points): 20 s on 16 vCPUs (AMD EPYC).", "Our DFT code, r²SCAN single point with band energies (10 atoms, 196 k-points, bands at 4 k-points): 7 s on 4 vCPUs (AMD EPYC).", "Our DFT code, r²SCAN DFPT Γ-point phonons, permittivity and Born charges with their ground state (10 atoms, 98 k-points, further k-points of its own for the field's response): 19 s on 16 vCPUs (AMD EPYC).", "pydefect, finite-size charge corrections, 21 runs: 2 to 3 s each on 4 vCPUs, summing to 52 s.", "Its runs, timed or not, include those on the perfect crystal, and any on an element, but not those behind its hull of competing phases."]}}